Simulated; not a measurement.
{"layers_of": "Si", "formula": "Si", "series": "Only the coverage changes.", "face": "NiSi₂(111)", "about": "Part of a network of reactions for the thermal atomic layer deposition of NiSi2 on itself. The slab was cut from the crystal at rev-vdW-DF2's lattice (a = 5.437 Å), and is 10.9 Å thick, with its lowest 50% of atoms held and Si outermost. In rev-vdW-DF2 it had the lowest surface energy of 18 endings of 9 low-index faces that aren't polar, each in its smallest cell, at chemical potentials midway between those of the film's equilibria with its two neighbouring solids. In rev-vdW-DF2's tests of this slab with Cl, CO and an adatom, a finer k-mesh than the energies' moved an energy of adsorption by up to 0.02 eV (2.5%), a wider cell (where the site was the same) by 0.009 eV (1.1%), and more held layers by 0.01 eV (1.2%), where the percentages are of those energies' mean size.", "method": "Plane-wave PAW DFT in our DFT code. rev-vdW-DF2 made the structures and vibrations, from starts that learned potentials proposed, and r²SCAN+rVV10, optB88-vdW and RPBE are single points on those structures. optB88-vdW is close kin to rev-vdW-DF2, so their agreement shows little. RPBE has no dispersion, so it binds large fragments too weakly, to the slab and to each other. A star marks what is adsorbed. Energies are electronic, with no zero-point energy unless they say so. PET-MAD ran with D3 dispersion. The slab is Ni36Si72, with its lowest 54 atoms held, in a cell of 1.15 nm² by 27.5 Å, with a dipole correction. Its k-mesh is 2×2 shifted for structures and 3×3 shifted for energies, which are extrapolated from a Gaussian smearing of 0.2 eV. Each energy had a search for lower electronic states. rev-vdW-DF2's also tested for a magnet, and the other methods have spin only where it found one. Each layer is the lowest that was found with every copy whole and touching the slab, and with no atom of the slab over about 1.8 Å from its site. It has to repeat with the cell, so an order that doesn't fit is missed. Copies may not come within bonding distance, of about 1.25 single bonds, except by metal, Si or B atoms, or as bare P. Nothing here tests a layer against breaking up, or against a compound of the film.", "known_errors": ["Against 9 binding energies of H, O and small molecules on Ru, Rh and Ir, derived from measurements, the mean absolute error was 0.33 eV (29% of the mean size) in rev-vdW-DF2, 0.49 (43%) in r²SCAN+rVV10, 0.33 (29%) in optB88-vdW and 0.29 (25%) in RPBE. In rev-vdW-DF2, all of them were too strong. RPBE's error is mostly that of NH₃ and two alkanes, which it binds too weakly or not at all. In rev-vdW-DF2, 7 differences between them of over 0.2 eV (0.61 on average) were 25% off, and 100% had the right sign. So rev-vdW-DF2 missed our pass mark (0.2 eV and 25%, with differences under 50% off and 85% right in sign). Trends between faces are barely tested. No measured case had a halogen, a precursor or a large ligand, or was on Mo or a compound.", "Against the 7 densest layers seen in vacuum on Ru and Rh, the mean absolute error was 0.10 of a layer (17% of the mean size) in rev-vdW-DF2, 0.14 (23%) in r²SCAN+rVV10, 0.10 (17%) in optB88-vdW and 0.08 (14%) in RPBE. Ours end where one more molecule binds by under 30 kT, partly at assumed temperatures, and Cl's and Br's were 56% and 31% too dense in rev-vdW-DF2, though slow sticking may limit the measured ones. Against 2 measured falls of binding with coverage on Ru, the mean absolute error was 0.18 eV (41% of the mean size) in rev-vdW-DF2, 0.15 (34%) in r²SCAN+rVV10, 0.18 (40%) in optB88-vdW and 0.07 (16%) in RPBE. So rev-vdW-DF2 met our pass mark (20% in the layers, and 0.2 eV and 50% in the falls). No measured case was of a large ligand, or on Mo or a compound.", "For 42 random fragments and faces, a search twice as long from another seed differed by 0.010 eV a copy on average over 216 counts (4% of their mean change with coverage), and 0.24 at worst, where no atom of the slab had moved by over 0.8 Å. Where one had, it was 0.037 eV a copy on average over 69 counts (11% of their mean change with coverage), and 0.23 at worst.", "In 54 random cases with no spin in the narrower cells, VASP's r²SCAN+rVV10 gave the changes in a copy's mean energy with coverage within 0.011 eV of this program's on average (2.4% of their mean size), and 0.05 eV at worst."], "search": "At each count the learned potential PET-MAD began 64 to 96 relaxations, of ordered and random arrangements and of changes to the lowest. Another learned potential also ranked the lowest, with short anneals. DFT relaxed up to 4 of each count, and a lower one may exist.", "reaction": "SiH4(g) → Si* + 2 H2(g)", "how_to_read": "A further copy's energy is the mean for those added since the row before. Structures have z from the clean slab's highest atom. Only the last listed copy vibrates, with everything else still, and it needn't be a typical one.", "clean_face_in_rev-vdW-DF2": {"sides_Å": [[11.53, 0.0], [-5.77, 9.99]], "repeats_of_its_smallest_cell": 9, "work_function_eV": 4.74, "highest_atoms_Å": "Si 0.06 2.19 -1.44; Si -1.87 5.52 -1.44; Si -3.79 8.85 -1.44; Si 3.90 2.19 -1.44; Si 1.98 5.52 -1.44; Si 0.06 8.85 -1.44; Si 7.75 2.19 -1.44; Si 5.82 5.52 -1.44; Si 3.90 8.85 -1.44; Ni 1.98 1.08 -0.72; Ni 0.06 4.41 -0.73; Ni -1.87 7.74 -0.72; Ni 5.82 1.08 -0.72; Ni 3.90 4.41 -0.72; Ni 1.98 7.74 -0.72; Ni 9.67 1.08 -0.72; Ni 7.75 4.41 -0.72; Ni 5.82 7.74 -0.72; Si 5.82 9.96 0.00; Si 9.67 3.30 0.00; Si 7.75 6.63 0.00; Si -1.87 9.96 0.00; Si 1.98 3.30 0.00; Si 0.06 6.63 0.00; Si 1.98 9.96 0.00; Si 5.82 3.30 0.00; Si 3.90 6.63 0.00"}, "layers": [{"copies": 1, "per_nm²": 0.9, "each_further_copy_eV": {"rev-vdW-DF2": -0.13, "r²SCAN+rVV10": 0.02, "optB88-vdW": -0.09, "RPBE": 0.02, "range": "0.15 eV, of values near zero (0.15 eV without RPBE)", "signs": "too near zero to tell"}, "in_rev-vdW-DF2": {"copies_by_their_bonds": {"Si to 1 Ni and 3 Si": 1}, "bonds_to_the_slab_Å": {"Si–Ni": "2.48", "Si–Si": "2.50 to 2.51"}, "mean_bader_charge_e": 0.14, "work_function_eV": 4.89, "largest_move_of_a_slab_atom_Å": 0.27, "the_last_copy's_wavenumbers_cm-1": "208 211 260", "structure_Å": "Si 1.96 1.08 1.49"}}, {"copies": 3, "per_nm²": 2.6, "each_further_copy_eV": {"rev-vdW-DF2": -0.06, "r²SCAN+rVV10": 0.11, "optB88-vdW": -0.01, "RPBE": 0.14, "range": "0.20 eV, of values near zero (0.17 eV without RPBE)", "signs": "differ"}, "mean_of_all_copies_eV": {"rev-vdW-DF2": -0.08, "r²SCAN+rVV10": 0.08, "optB88-vdW": -0.04, "RPBE": 0.1}, "in_rev-vdW-DF2": {"copies_by_their_bonds": {"Si to 1 Ni and 3 Si": 3}, "bonds_to_the_slab_Å": {"Si–Ni": "2.43", "Si–Si": "2.50 to 2.55"}, "to_the_nearest_other_copy_Å": "3.97 to 3.99", "mean_bader_charge_e": 0.17, "work_function_eV": 5.08, "largest_move_of_a_slab_atom_Å": 0.46, "the_last_copy's_wavenumbers_cm-1": "200 207 262", "structure_Å": "Si -0.03 4.46 1.55; Si 3.96 4.45 1.55; Si 1.97 1.01 1.55"}}, {"copies": 6, "per_nm²": 5.2, "each_further_copy_eV": {"rev-vdW-DF2": 0.03, "r²SCAN+rVV10": 0.01, "optB88-vdW": 0.15, "RPBE": 0.24, "range": "0.23 eV, 214% of their mean size (0.14 eV without RPBE)", "signs": "too near zero to tell"}, "mean_of_all_copies_eV": {"rev-vdW-DF2": -0.03, "r²SCAN+rVV10": 0.05, "optB88-vdW": 0.06, "RPBE": 0.17}, "in_rev-vdW-DF2": {"copies_by_their_bonds": {"Si to 1 Ni and 3 Si": 3, "Si to 1 Si": 2, "Si to 1 Ni and 2 Si": 1}, "bonds_to_the_slab_Å": {"Si–Ni": "2.35 to 2.42", "Si–Si": "2.41 to 2.84"}, "to_the_nearest_other_copy_Å": "2.42 to 2.51", "contacts_of_bonding_length_between_copies": {"Si–Si": 5}, "mean_bader_charge_e": 0.08, "work_function_eV": 4.81, "largest_move_of_a_slab_atom_Å": 0.33, "the_last_copy_is_bonded": "Si to 1 Ni and 2 Si", "the_last_copy's_wavenumbers_cm-1": "190 259 307", "structure_Å": "Si 1.93 1.13 1.50; Si -1.81 7.59 1.53; Si -1.80 9.93 2.35; Si 7.94 4.34 1.50; Si 5.94 3.31 2.47; Si 6.04 1.05 1.60"}}, {"copies": 9, "per_nm²": 7.8, "each_further_copy_eV": {"rev-vdW-DF2": -0.16, "r²SCAN+rVV10": -0.1, "optB88-vdW": -0.04, "RPBE": 0.08, "range": "0.24 eV, of values near zero (0.12 eV without RPBE)", "signs": "differ, but only by RPBE's"}, "mean_of_all_copies_eV": {"rev-vdW-DF2": -0.07, "r²SCAN+rVV10": 0.0, "optB88-vdW": 0.02, "RPBE": 0.14}, "in_rev-vdW-DF2": {"copies_by_their_bonds": {"Si to 1 Ni and 3 Si": 6, "Si to 1 Si": 3}, "bonds_to_the_slab_Å": {"Si–Ni": "2.37 to 2.39", "Si–Si": "2.44 to 2.79"}, "to_the_nearest_other_copy_Å": "2.43 to 2.54", "contacts_of_bonding_length_between_copies": {"Si–Si": 9}, "mean_bader_charge_e": 0.07, "work_function_eV": 4.73, "largest_move_of_a_slab_atom_Å": 0.34, "the_last_copy_is_bonded": "Si to 1 Ni and 3 Si", "the_last_copy's_wavenumbers_cm-1": "188 219 272", "structure_Å": "Si 5.77 7.77 1.59; Si -3.71 6.58 2.49; Si 1.92 1.11 1.59; Si -1.74 7.67 1.57; Si -1.79 9.91 2.49; Si 7.87 4.34 1.57; Si 5.90 3.25 2.49; Si 5.95 1.01 1.57; Si 3.84 4.44 1.59"}}, {"copies": 12, "per_nm²": 10.4, "each_further_copy_eV": {"rev-vdW-DF2": -0.04, "r²SCAN+rVV10": -0.08, "optB88-vdW": 0.05, "RPBE": 0.23, "range": "0.31 eV, of values near zero (0.13 eV without RPBE)", "signs": "differ"}, "mean_of_all_copies_eV": {"rev-vdW-DF2": -0.06, "r²SCAN+rVV10": -0.02, "optB88-vdW": 0.03, "RPBE": 0.16}, "in_rev-vdW-DF2": {"copies_by_their_bonds": {"Si to 1 Si": 6, "Si to 1 Ni and 3 Si": 3, "Si to 1 Ni and 1 Si": 3}, "bonds_to_the_slab_Å": {"Si–Ni": "2.39 to 2.52", "Si–Si": "2.35 to 2.85"}, "to_the_nearest_other_copy_Å": "2.38 to 2.39", "contacts_of_bonding_length_between_copies": {"Si–Si": 15}, "mean_bader_charge_e": 0.06, "work_function_eV": 4.8, "largest_move_of_a_slab_atom_Å": 0.14, "the_last_copy_is_bonded": "Si to 1 Si", "the_last_copy's_wavenumbers_cm-1": "211 275 301", "structure_Å": "Si 1.97 8.14 1.53; Si -1.87 8.14 1.53; Si 5.82 8.14 1.53; Si 0.05 4.87 1.82; Si 7.74 4.87 1.82; Si 3.90 4.87 1.82; Si 3.90 7.17 2.54; Si 0.05 7.17 2.53; Si -3.79 7.17 2.54; Si 1.97 3.61 2.46; Si -1.87 3.61 2.46; Si 5.82 3.61 2.46"}}, {"copies": 15, "per_nm²": 13.0, "each_further_copy_eV": {"rev-vdW-DF2": -0.05, "r²SCAN+rVV10": 0.08, "optB88-vdW": 0.09, "RPBE": 0.22, "range": "0.27 eV, 245% of their mean size (0.14 eV without RPBE)", "signs": "differ"}, "mean_of_all_copies_eV": {"rev-vdW-DF2": -0.06, "r²SCAN+rVV10": 0.0, "optB88-vdW": 0.04, "RPBE": 0.17}, "in_rev-vdW-DF2": {"copies_by_their_bonds": {"Si to 1 Si": 7, "Si to 1 Ni and 3 Si": 5, "Si to 1 Ni and 2 Si": 3}, "bonds_to_the_slab_Å": {"Si–Ni": "2.37 to 2.46", "Si–Si": "2.38 to 2.91"}, "to_the_nearest_other_copy_Å": "2.39 to 2.44", "contacts_of_bonding_length_between_copies": {"Si–Si": 20}, "mean_bader_charge_e": 0.05, "work_function_eV": 4.69, "largest_move_of_a_slab_atom_Å": 0.37, "the_last_copy_is_bonded": "Si to 1 Si", "the_last_copy's_wavenumbers_cm-1": "203 278 281", "structure_Å": "Si -1.87 3.32 2.48; Si 5.97 1.25 1.70; Si 1.83 1.24 1.70; Si 5.81 7.98 1.60; Si 1.98 7.98 1.61; Si -0.03 4.68 1.77; Si 7.83 4.68 1.77; Si 3.89 6.96 2.64; Si 1.92 3.53 2.56; Si 5.88 3.53 2.56; Si -3.83 6.93 2.63; Si -1.88 7.99 1.74; Si 3.90 4.67 1.75; Si 0.08 6.94 2.64; Si -1.86 10.26 2.54"}}, {"copies": 18, "per_nm²": 15.6, "each_further_copy_eV": {"rev-vdW-DF2": -0.18, "r²SCAN+rVV10": -0.14, "optB88-vdW": -0.04, "RPBE": 0.08, "range": "0.26 eV, 236% of their mean size (0.14 eV without RPBE)", "signs": "differ, but only by RPBE's"}, "mean_of_all_copies_eV": {"rev-vdW-DF2": -0.08, "r²SCAN+rVV10": -0.02, "optB88-vdW": 0.03, "RPBE": 0.16}, "in_rev-vdW-DF2": {"copies_by_their_bonds": {"Si to 1 Ni and 3 Si": 9, "Si to 1 Si": 9}, "bonds_to_the_slab_Å": {"Si–Ni": "2.42", "Si–Si": "2.62 to 2.87"}, "to_the_nearest_other_copy_Å": "2.41", "contacts_of_bonding_length_between_copies": {"Si–Si": 27}, "mean_bader_charge_e": 0.04, "work_function_eV": 4.77, "largest_move_of_a_slab_atom_Å": 0.09, "the_last_copy_is_bonded": "Si to 1 Si", "the_last_copy's_wavenumbers_cm-1": "202 282 283", "structure_Å": "Si 1.87 1.14 1.76; Si -1.97 7.80 1.76; Si -0.05 4.47 1.76; Si -1.97 10.02 2.71; Si -0.05 6.69 2.71; Si 1.87 3.36 2.71; Si 5.72 1.14 1.76; Si 1.87 7.80 1.76; Si 3.79 4.47 1.76; Si 1.87 10.02 2.71; Si 3.80 6.69 2.71; Si 5.72 3.36 2.71; Si 5.72 7.80 1.76; Si 7.64 4.47 1.76; Si 9.56 1.14 1.76; Si 5.72 10.02 2.71; Si 7.64 6.69 2.71; Si 9.56 3.36 2.71"}}, {"copies": 19, "per_nm²": 16.5, "each_further_copy_eV": {"rev-vdW-DF2": 2.82, "r²SCAN+rVV10": 3.39, "optB88-vdW": 3.1, "RPBE": 3.0, "range": "0.57 eV, 19% of their mean size (0.57 eV without RPBE)", "signs": "agree"}, "mean_of_all_copies_eV": {"rev-vdW-DF2": 0.07, "r²SCAN+rVV10": 0.16, "optB88-vdW": 0.19, "RPBE": 0.31}, "in_rev-vdW-DF2": {"copies_by_their_bonds": {"Si to 1 Si": 9, "Si to 1 Ni and 3 Si": 6, "Si to 1 Ni and 1 Si": 3, "Si to 3 Ni and 4 Si": 1}, "bonds_to_the_slab_Å": {"Si–Ni": "2.40 to 2.62", "Si–Si": "2.46 to 2.93"}, "to_the_nearest_other_copy_Å": "2.39 to 2.53", "contacts_of_bonding_length_between_copies": {"Si–Si": 30}, "mean_bader_charge_e": 0.04, "work_function_eV": 4.76, "largest_move_of_a_slab_atom_Å": 0.29, "the_last_copy_is_bonded": "Si to 3 Ni and 4 Si", "the_last_copy's_wavenumbers_cm-1": "210 222 228", "structure_Å": "Si 1.91 7.78 2.01; Si 5.74 1.16 2.03; Si 7.77 0.08 2.82; Si -0.03 6.55 2.82; Si 3.72 0.07 2.80; Si 9.64 1.16 1.79; Si -0.03 4.39 1.79; Si 1.83 1.17 1.78; Si 3.88 6.64 2.78; Si -3.95 6.65 2.78; Si 5.73 3.44 2.79; Si 5.73 7.81 1.78; Si 3.79 4.46 1.78; Si 1.89 3.34 2.78; Si 5.74 10.01 2.78; Si 7.66 4.46 1.78; Si 9.58 3.35 2.78; Si -1.97 7.77 2.01; Si -0.01 8.90 0.80"}}], "denser_layers": "With 21 copies DFT's relaxations left no such layer: a copy rose out of contact with the slab (1 start). So the last row is where the search ended, and a real layer may saturate before or after it.", "unevenness": "In rev-vdW-DF2 these counts lie above patches of a thinner and a denser layer: 6 (0.35 eV a cell), 12 (0.22 eV a cell), 15 (0.31 eV a cell). Either the copies gather into islands, or the cell or the search missed a lower arrangement.", "lower_structures": ["In rev-vdW-DF2, with 19 in the cell, a start in which a copy rose out of contact with the slab ended 1.57 eV a cell lower, so that layer is at best metastable."], "whether_the_methods_agree_on_further_copies": {"margin_eV": 0.05, "on_each_member's_sign": {"agree": 1, "disagree": 5, "too_close_to_tell": 2}, "on_each_pair's_order": {"agree": 14, "disagree": 6, "too_close_to_tell": 8}}, "run_times": ["a search for a fragment's layers with the learned potential PET-MAD (129 atoms): 3,088 s on 16 vCPUs (AMD EPYC).", "anneals by molecular dynamics, and relaxations with a learned potential, and not DFT, 9 runs (109 to 129 atoms): 85 to 154 s each on one shared H100.", "relaxations with a learned potential, and not DFT, 9 runs (109 to 129 atoms): 1 s each on one shared H100.", "rev-vdW-DF2 relaxation of a slab in our DFT code, 27 runs (108 to 129 atoms): 33 to 287 s each on 16 vCPUs (AMD EPYC).", "rev-vdW-DF2 single point on a slab in our DFT code, with a search for lower electronic states, 10 runs (108 to 127 atoms): 26 to 545 s each on 16 vCPUs (AMD EPYC).", "r²SCAN+rVV10 single point on a slab in our DFT code, with a search for lower electronic states, 9 runs (108 to 127 atoms): 128 to 289 s each on 16 vCPUs (AMD EPYC).", "optB88-vdW single point on a slab in our DFT code, with a search for lower electronic states, 9 runs (108 to 127 atoms): 47 to 112 s each on 16 vCPUs (AMD EPYC).", "RPBE single point on a slab in our DFT code, with a search for lower electronic states, 9 runs (108 to 127 atoms): 45 to 87 s each on 16 vCPUs (AMD EPYC).", "rev-vdW-DF2 force constants of an adsorbate by finite differences in our DFT code, 8 runs (109 to 127 atoms): 97 to 164 s each on 16 vCPUs (AMD EPYC)."]}